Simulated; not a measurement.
{"formula": "RbAg4Cu3F12", "space_group": "Im-3", "property": "Bader charges", "method": {"name": "r²SCAN+U (U = 3 eV on Cu), with Bader's analysis of the density", "program": "our DFT code", "known_error": "In our tests on over 100 crystals, our DFT code's and VASP's mean charges of an element differed by 0.01 e in the median, and by about 0.3 e at most, in perchlorates, where our DFT code's match a calculation with all the electrons."}, "notes": ["A Bader charge is not an oxidation state: in a salt it's usually smaller, and in an alloy it also counts how the atoms share the space.", "Our own script averages the atoms' charges, and gives any maximum of the density on a bond between two like atoms of a non-metal or metalloid to those atoms.", "Electrons between the atoms, as in an electride, count as an atom's unless the density has a maximum there.", "The remaining notes are on the crystal's structure and ground state.", "r²SCAN+U can choose the wrong magnetic order, or give one to a crystal that really has none."], "caution": "The crystal's structure or ground state is in some doubt; see the notes after the results.", "values": {"mean_charges_e": {"Rb": 0.91, "Ag": 0.93, "Cu": 1.37, "F": -0.73}, "mean_basin_volumes_Å3": {"Rb": 24.4, "Ag": 17.5, "Cu": 11.5, "F": 13.6}}, "structure": {"cell": {"a": 8.361}, "sites": [["Rb", "2a", 0, 0, 0], ["Ag", "8c", 0.25, 0.25, 0.25], ["Cu", "6b", 0, 0.5, 0.5], ["F", "24g", 0, 0.1573, 0.3372]], "relaxed_in": "r²SCAN+U (U = 3 eV on Cu)", "starting_structure": "a calculated one from the Alexandria database"}, "ground_state": {"method": "r²SCAN+U", "program": "our DFT code", "energy_above_hull_meV_per_atom": 40, "magnetic_order": "ferromagnetic"}, "notes_on_the_results": {"notes": ["The remaining notes are on the crystal's structure and ground state.", "The ground state's Fermi level lies about 0.2 eV below a gap of about 1.6 eV, with 1 hole between them for every 20 atoms. A functional without exact exchange, or a high symmetry, can spread out a carrier that the real crystal traps.", "The crystal comes out as a metal with its U, which suits insulators: a U favours moments, and an order of charges or orbitals that would open a gap can be missed."]}, "run_times": {"this_property": ["Our DFT code, r²SCAN+U single point with Bader charges (20 atoms, 7×7×7 k-mesh, spin-polarised): 50 s on 16 vCPUs (Intel Xeon)."]}}